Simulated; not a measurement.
{"formula": "Ca5V3O12Cl", "space_group": "P6_3/m", "property": "electric field gradients and quadrupole couplings", "method": {"name": "r²SCAN", "program": "dft", "known_error": "In our tests on 74 crystals, 83 quadrupole couplings of various elements lay typically 10% from the measured ones, and within 25% four times in five, though small ones can be far off."}, "notes": ["The gradients are for atoms at rest. Vzz is the tensor's principal value of largest size. A coupling is the size of eQVzz/h, for the isotope's tabulated quadrupole moment Q (Stone, IAEA, INDC(NDS)-0833, 2021). A site's number counts its element's sites in the structure's order.", "The remaining notes are on the crystal's structure and ground state.", "In our tests on thirteen oxides of pentavalent V, the gap in r²SCAN was from 13% narrower than the measured one to 30% wider, and more often wider."], "caution": "Some of these results are doubtful; see the notes after them.", "structure": {"cell": {"a": 10.186, "c": 6.669}, "sites": [["Ca", "4f", "1/3", "2/3", 0.0043], ["Ca", "6h", 0.2689, 0.0354, 0.25], ["V", "6h", 0.416, 0.3847, 0.25], ["O", "6h", 0.1551, 0.6392, 0.25], ["O", "6h", 0.5314, 0.1432, 0.25], ["O", "12i", 0.0856, 0.3513, 0.5484], ["Cl", "2b", 0, 0, 0]], "relaxed_in": "r²SCAN", "starting_structure": "a calculated one from the Materials Project"}, "values": {"sites": {"Ca1": {"Vzz_1e21_V_per_m2": -2.92, "asymmetry": 0.0, "isotope": "43Ca", "quadrupole_coupling_size_MHz": 2.88, "highest_NQR_line_MHz": 0.616}, "Ca2": {"Vzz_1e21_V_per_m2": -3.15, "asymmetry": 0.3, "isotope": "43Ca", "quadrupole_coupling_size_MHz": 3.11, "highest_NQR_line_MHz": 0.66}, "V": {"Vzz_1e21_V_per_m2": -3.36, "asymmetry": 0.37, "isotope": "51V", "quadrupole_coupling_size_MHz": 4.22, "highest_NQR_line_MHz": 0.892}, "O1": {"Vzz_1e21_V_per_m2": 1.31, "asymmetry": 0.35, "isotope": "17O", "quadrupole_coupling_size_MHz": 0.81, "highest_NQR_line_MHz": 0.237}, "O2": {"Vzz_1e21_V_per_m2": 2.1, "asymmetry": 0.29, "isotope": "17O", "quadrupole_coupling_size_MHz": 1.3, "highest_NQR_line_MHz": 0.383}, "O3": {"Vzz_1e21_V_per_m2": -1.48, "asymmetry": 0.83, "isotope": "17O", "quadrupole_coupling_size_MHz": 0.919, "highest_NQR_line_MHz": 0.25}, "Cl": {"Vzz_1e21_V_per_m2": -0.51, "asymmetry": 0.0, "Vzz_axis": "along c (towards a neighbouring Cl)", "isotope": "35Cl", "quadrupole_coupling_size_MHz": 1.02, "highest_NQR_line_MHz": 0.508}}}, "ground_state": {"method": "r²SCAN", "program": "dft", "energy_above_hull_meV_per_atom": 0, "magnetic_order": "none"}, "notes_on_the_results": {"notes": ["By Löwdin's projections, Cl's p orbital along the axis of Vzz holds 1.86 electrons, and the two across it 1.85 each on average. These counts move charge from anions to cations, so they compare only between sites with like neighbours, and to about 0.03 electron. In our tests an imbalance of under 0.2 electron followed the gradient poorly.", "Where the asymmetry is near 1, Vzz's sign and axis say little."]}, "run_times": {"this_property": ["r²SCAN single point with electric field gradients (42 atoms, 96 k-points): 15 s on 16 vCPUs (AMD EPYC).", "r²SCAN single point (42 atoms, 96 k-points): 21 s on 16 vCPUs (AMD EPYC).", "Together these used 9.6 vCPU-minutes."]}}